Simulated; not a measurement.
{"material": "Cu₃Au(111) on B-ended ScB₂(11−21) (aluminium diboride structure)", "family": "metal films on borides", "design": {"metal": "Cu3Au(111)", "substrate": "ScB2(11-21):B"}, "interface": "Cu₃Au(111) on B-ended ScB₂(11−21) (aluminium diboride structure)", "metal_structure": "L1₂", "model": "A clean film on a clean face, at 0 K. It is strained to a common cell with at least six of its atoms to a layer, and never to a smaller one or a multiple of that, even where the two lattices match, so it usually meets the face at many different sites. The work of adhesion is the work to part them, or twice the metal's surface energy if that is less. The contact angle follows from it by the Young–Dupré equation.", "method": "r²SCAN+rVV10 with PAW at 450 eV, in the DFT code. The learned potential PET-MAD searched for the face's reconstruction and the film's placing, and DFT relaxed the lowest that it found, with the ceramic's lower half held and the film's outer layers rigid. There is no dipole correction. Each material's crystal and surface energy, and an insulator's band edges, were calculated once beforehand, and aren't among this design's timed runs.", "check_against_measurements": {"summary": "The work of adhesion was compared with published wetting, mostly read at second hand (Samsonov 1973, Passerone 2006 and 2007, and others). Nearly all is of liquid drops, whose works were divided by 0.78, the median ratio of the liquids' measured tensions to the calculated surface energies. On 18 pairs, changes were 1.21 J/m² off, against 1.36 for predicting none. All 18 were calculated to wet fully, though 13 were measured at over 90°, perhaps on oxidised faces. Each value is then twice the metal's surface energy, whatever the substrate. With one disputed pair, Cu on TiB₂, the method is no better than predicting no change. The height is unchecked. Those pairs are all on TiB₂, ZrB₂ and HfB₂, so the other borides are unchecked, as are films of Sb, Bi and compounds.", "properties": {"work of adhesion": {"bar": "missed, with an error in a change of 1.21 J/m² where at most 0.45 was allowed, and 55% of signs right where 80% were needed", "least_change_taken_as_resolved": "1.3 J/m²"}}}, "known_limit": "The work to part is the strained film's, while the metal's surface energy is the unstrained one. The contact angle, the cap on the work of adhesion and any interface energy therefore mix the two, and may be biased where the strain changes the film's area by over 5%, as it does in this cell. The size of that bias wasn't calculated.", "warnings": ["This face's ending names its highest atoms, or an ionic crystal's highest cation, which needn't make up its whole outer plane.", "The film is perfectly ordered, and none of its elements is let gather at a face. Its contact angle is only formal."], "caution": "Some of these results are doubtful; see the notes after them.", "work_of_adhesion_J_per_m2": 3.26, "work_to_part_J_per_m2": 3.35, "work_to_part_before_sides_relax_J_per_m2": 5.1, "work_to_part_by_PET_MAD_J_per_m2": 2.99, "given_back_as_sides_relax_J_per_m2": {"film": 1.19, "ceramic": 0.55}, "contact_angle_degrees": 0, "metal_surface_energy_J_per_m2": 1.63, "ceramic_surface_energy_mean_of_both_faces_J_per_m2": 3.21, "first_layer_above_highest_ceramic_atom_angstrom": 1.35, "first_layer_to_nearest_ceramic_atom": {"Au–B": {"least_angstrom": 2.13, "mean_angstrom": 2.26, "film_atoms": 5, "film_atoms_near_the_least": 5, "near_means_within_angstrom": 0.35}, "Au–Sc": {"least_angstrom": 2.83, "mean_angstrom": 2.96, "film_atoms": 5, "film_atoms_near_the_least": 5, "near_means_within_angstrom": 0.35}, "Cu–B": {"least_angstrom": 2.04, "mean_angstrom": 2.15, "film_atoms": 15, "film_atoms_near_the_least": 15, "near_means_within_angstrom": 0.35}, "Cu–Sc": {"least_angstrom": 2.64, "mean_angstrom": 2.81, "film_atoms": 15, "film_atoms_near_the_least": 13, "near_means_within_angstrom": 0.35}}, "in_the_top_angstrom_of_a_cell_of_the_bare_face": "2 B and 1 Sc", "area_angstrom2": 125.7, "film_principal_strains": [0.0361, 0.0144], "angle_as_laid_between_film_shortest_in_plane_bond_and_face_shortest_repeat_degrees": 19.5, "k_mesh": [3, 2, 1], "crystals": ["ScB₂ is indexed in P6/mmm, with a = 3.139 Å, c = 3.518 Å, as DFT relaxed it. It started from the Crystallography Open Database's entry 1510831, which PET-MAD relaxed first.", "Cu₃Au is indexed in Pm-3m, with a = 3.716 Å, as DFT relaxed it. It started from the Crystallography Open Database's entry 9013496, which PET-MAD relaxed first."], "structure_relaxed_by_PET_MAD": {"cell_angstrom": [[9.43, 0.0, 0.0], [4.692, 13.328, 0.0], [0.0, 0.0, 26.981]], "elements": ["B", "B", "B", "B", "B", "B", "B", "B", "B", "B", "B", "B", "Sc", "Sc", "Sc", "Sc", "Sc", "Sc", "B", "B", "B", "B", "B", "B", "B", "B", "B", "B", "B", "B", "Sc", "Sc", "Sc", "Sc", "Sc", "Sc", "B", "B", "B", "B", "B", "B", "B", "B", "B", "B", "B", "B", "Sc", "Sc", "Sc", "Sc", "Sc", "Sc", "B", "B", "B", "B", "B", "B", "B", "B", "B", "B", "B", "B", "Sc", "Sc", "Sc", "Sc", "Sc", "Sc", "B", "B", "B", "B", "B", "B", "B", "B", "B", "B", "B", "B", "Sc", "Sc", "Sc", "Sc", "Sc", "Sc", "B", "B", "B", "B", "B", "B", "B", "B", "B", "B", "B", "B", "Sc", "Sc", "Sc", "Sc", "Sc", "Sc", "Cu", "Cu", "Cu", "Cu", "Cu", "Cu", "Cu", "Cu", "Cu", "Cu", "Cu", "Cu", "Cu", "Cu", "Cu", "Au", "Au", "Au", "Au", "Au", "Cu", "Cu", "Cu", "Cu", "Cu", "Cu", "Cu", "Cu", "Cu", "Cu", "Cu", "Cu", "Cu", "Cu", "Cu", "Au", "Au", "Au", "Au", "Au", "Cu", "Cu", "Cu", "Cu", "Cu", "Cu", "Cu", "Cu", "Cu", "Cu", "Cu", "Cu", "Cu", "Cu", "Cu", "Au", "Au", "Au", "Au", "Au", "Cu", "Cu", "Cu", "Cu", "Cu", "Cu", "Cu", "Cu", "Cu", "Cu", "Cu", "Cu", "Cu", "Cu", "Cu", "Au", "Au", "Au", "Au", "Au"], "positions_angstrom": [[8.084, 13.236, 13.182], [12.782, 13.191, 13.183], [6.649, 4.342, 13.277], [1.897, 4.297, 13.252], [9.742, 8.674, 13.334], [5.108, 8.583, 13.405], [6.118, 10.069, 13.411], [10.678, 10.132, 13.356], [4.408, 1.277, 13.283], [9.11, 1.199, 13.301], [7.678, 5.685, 13.237], [2.884, 5.682, 13.231], [5.692, 12.55, 12.726], [10.411, 12.566, 12.699], [4.243, 3.705, 12.714], [8.935, 3.678, 12.695], [7.374, 8.118, 12.645], [12.07, 8.151, 12.701], [7.036, 10.558, 11.952], [11.717, 10.572, 11.925], [5.473, 1.686, 11.904], [0.764, 1.655, 11.945], [8.664, 6.121, 11.878], [3.929, 6.13, 11.903], [8.048, 12.046, 11.909], [12.737, 12.035, 11.902], [6.542, 3.186, 11.914], [1.818, 3.158, 11.914], [9.709, 7.585, 11.913], [4.971, 7.581, 11.936], [9.407, 9.99, 11.214], [4.683, 9.995, 11.298], [7.837, 1.124, 11.172], [3.128, 1.122, 11.173], [11.021, 5.553, 11.172], [6.306, 5.561, 11.183], [9.132, 12.397, 10.494], [4.415, 12.388, 10.506], [7.606, 3.52, 10.497], [2.89, 3.517, 10.498], [10.746, 7.961, 10.5], [6.022, 7.965, 10.503], [7.053, 9.433, 10.509], [11.774, 9.44, 10.519], [5.489, 0.551, 10.497], [0.773, 0.538, 10.515], [8.657, 4.99, 10.487], [3.937, 4.996, 10.496], [6.772, 11.84, 9.784], [11.489, 11.845, 9.771], [5.236, 2.971, 9.78], [9.951, 2.958, 9.783], [8.379, 7.41, 9.77], [3.662, 7.416, 9.782], [8.094, 9.817, 9.064], [12.809, 9.817, 9.064], [6.538, 0.932, 9.064], [1.823, 0.932, 9.064], [9.674, 5.374, 9.064], [4.959, 5.374, 9.064], [9.14, 11.298, 9.064], [4.425, 11.298, 9.064], [7.583, 2.412, 9.064], [2.868, 2.412, 9.064], [10.719, 6.855, 9.064], [6.004, 6.855, 9.064], [10.47, 9.25, 8.363], [5.755, 9.25, 8.363], [8.914, 0.364, 8.363], [4.199, 0.364, 8.363], [2.619, 4.807, 8.363], [7.334, 4.807, 8.363], [5.477, 11.668, 7.606], [10.192, 11.668, 7.606], [3.921, 2.782, 7.606], [8.636, 2.782, 7.606], [7.056, 7.225, 7.606], [11.771, 7.225, 7.606], [6.519, 13.145, 7.607], [11.234, 13.145, 7.607], [4.962, 4.26, 7.607], [9.678, 4.26, 7.607], [8.098, 8.702, 7.607], [3.383, 8.702, 7.607], [7.834, 11.11, 6.86], [12.549, 11.11, 6.86], [6.278, 2.225, 6.86], [1.563, 2.225, 6.86], [9.413, 6.668, 6.86], [4.698, 6.668, 6.86], [9.218, 9.096, 6.289], [4.503, 9.096, 6.289], [7.661, 0.211, 6.289], [2.946, 0.211, 6.289], [10.797, 4.654, 6.289], [6.082, 4.654, 6.289], [10.196, 10.481, 6.289], [5.481, 10.481, 6.289], [8.64, 1.596, 6.289], [3.925, 1.596, 6.289], [2.345, 6.038, 6.289], [7.06, 6.038, 6.289], [5.262, 12.925, 5.5], [9.977, 12.925, 5.5], [3.706, 4.04, 5.5], [8.421, 4.04, 5.5], [6.841, 8.483, 5.5], [11.556, 8.483, 5.5], [10.776, 3.877, 15.186], [16.152, 1.685, 13.634], [15.758, 11.414, 15.118], [11.004, 8.934, 15.128], [15.006, 6.238, 13.68], [10.17, 6.1, 13.626], [15.583, 3.677, 15.149], [11.612, 1.809, 13.64], [20.378, 11.392, 15.124], [15.717, 8.779, 15.157], [17.813, 4.979, 15.095], [13.643, 2.161, 15.167], [8.745, -0.41, 15.106], [17.872, 10.518, 13.729], [13.452, 7.652, 15.12], [13.168, 5.03, 15.193], [8.738, 2.249, 15.202], [13.372, -0.545, 15.205], [13.376, 10.293, 14.665], [18.109, 7.648, 15.132], [14.1, 3.575, 17.232], [9.424, 0.873, 17.277], [18.876, 11.527, 17.263], [14.132, 8.927, 17.218], [9.421, 6.189, 17.19], [14.15, 6.236, 17.23], [9.394, 3.557, 17.283], [14.122, 0.836, 17.285], [14.133, 11.528, 17.138], [18.887, 8.846, 17.268], [11.792, 4.859, 17.328], [16.461, 2.222, 17.188], [11.772, -0.477, 17.229], [11.879, 10.201, 17.181], [16.529, 7.527, 17.224], [16.462, 4.904, 17.254], [11.767, 2.188, 17.084], [7.064, -0.439, 17.143], [16.561, 10.17, 17.212], [11.78, 7.513, 17.156], [12.588, 6.206, 19.336], [17.307, 3.541, 19.336], [12.597, 0.875, 19.336], [12.578, 11.537, 19.336], [17.298, 8.872, 19.336], [12.592, 3.541, 19.336], [7.882, 0.875, 19.336], [17.293, 11.537, 19.336], [12.583, 8.872, 19.336], [17.303, 6.206, 19.336], [14.948, 4.873, 19.336], [10.237, 2.208, 19.336], [14.957, -0.458, 19.336], [14.938, 10.204, 19.336], [10.228, 7.539, 19.336], [10.233, 4.873, 19.336], [14.952, 2.208, 19.336], [10.242, -0.458, 19.336], [19.653, 10.204, 19.336], [14.943, 7.539, 19.336], [11.021, 3.541, 21.482], [15.74, 0.875, 21.482], [15.722, 11.537, 21.482], [11.011, 8.872, 21.482], [15.731, 6.206, 21.482], [11.016, 6.206, 21.482], [15.736, 3.541, 21.482], [11.025, 0.875, 21.482], [20.437, 11.537, 21.482], [15.726, 8.872, 21.482], [18.091, 4.873, 21.482], [13.38, 2.208, 21.482], [8.67, -0.458, 21.482], [18.082, 10.204, 21.482], [13.371, 7.539, 21.482], [13.376, 4.873, 21.482], [8.666, 2.208, 21.482], [13.385, -0.458, 21.482], [13.367, 10.204, 21.482], [18.086, 7.539, 21.482]]}, "structure_relaxed_by_DFT": {"cell_angstrom": [[9.43, 0.0, 0.0], [4.692, 13.328, 0.0], [0.0, 0.0, 26.981]], "elements": ["B", "B", "B", "B", "B", "B", "B", "B", "B", "B", "B", "B", "Sc", "Sc", "Sc", "Sc", "Sc", "Sc", "B", "B", "B", "B", "B", "B", "B", "B", "B", "B", "B", "B", "Sc", "Sc", "Sc", "Sc", "Sc", "Sc", "B", "B", "B", "B", "B", "B", "B", "B", "B", "B", "B", "B", "Sc", "Sc", "Sc", "Sc", "Sc", "Sc", "B", "B", "B", "B", "B", "B", "B", "B", "B", "B", "B", "B", "Sc", "Sc", "Sc", "Sc", "Sc", "Sc", "B", "B", "B", "B", "B", "B", "B", "B", "B", "B", "B", "B", "Sc", "Sc", "Sc", "Sc", "Sc", "Sc", "B", "B", "B", "B", "B", "B", "B", "B", "B", "B", "B", "B", "Sc", "Sc", "Sc", "Sc", "Sc", "Sc", "Cu", "Cu", "Cu", "Cu", "Cu", "Cu", "Cu", "Cu", "Cu", "Cu", "Cu", "Cu", "Cu", "Cu", "Cu", "Au", "Au", "Au", "Au", "Au", "Cu", "Cu", "Cu", "Cu", "Cu", "Cu", "Cu", "Cu", "Cu", "Cu", "Cu", "Cu", "Cu", "Cu", "Cu", "Au", "Au", "Au", "Au", "Au", "Cu", "Cu", "Cu", "Cu", "Cu", "Cu", "Cu", "Cu", "Cu", "Cu", "Cu", "Cu", "Cu", "Cu", "Cu", "Au", "Au", "Au", "Au", "Au", "Cu", "Cu", "Cu", "Cu", "Cu", "Cu", "Cu", "Cu", "Cu", "Cu", "Cu", "Cu", "Cu", "Cu", "Cu", "Au", "Au", "Au", "Au", "Au"], "positions_angstrom": [[8.117, 13.246, 13.162], [12.824, 13.22, 13.162], [6.629, 4.329, 13.241], [1.885, 4.294, 13.218], [9.729, 8.673, 13.318], [5.1, 8.598, 13.381], [6.096, 10.068, 13.383], [10.664, 10.129, 13.346], [4.425, 1.294, 13.239], [9.127, 1.229, 13.249], [7.666, 5.672, 13.237], [2.879, 5.67, 13.218], [5.716, 12.56, 12.742], [10.442, 12.573, 12.724], [4.238, 3.706, 12.715], [8.933, 3.686, 12.694], [7.363, 8.115, 12.645], [12.067, 8.143, 12.704], [7.026, 10.562, 11.929], [11.701, 10.578, 11.909], [5.469, 1.702, 11.875], [0.758, 1.678, 11.912], [8.652, 6.121, 11.863], [3.921, 6.128, 11.879], [8.055, 12.058, 11.884], [12.741, 12.056, 11.882], [6.524, 3.199, 11.867], [1.802, 3.171, 11.879], [9.692, 7.59, 11.897], [4.962, 7.589, 11.91], [9.407, 9.989, 11.212], [4.683, 9.994, 11.293], [7.833, 1.129, 11.164], [3.124, 1.127, 11.168], [11.015, 5.559, 11.166], [6.301, 5.562, 11.177], [9.133, 12.404, 10.493], [4.419, 12.398, 10.504], [7.603, 3.524, 10.48], [2.886, 3.521, 10.486], [10.741, 7.965, 10.496], [6.016, 7.967, 10.496], [7.051, 9.439, 10.502], [11.769, 9.442, 10.51], [5.49, 0.556, 10.487], [0.773, 0.545, 10.502], [8.648, 4.997, 10.476], [3.927, 5.001, 10.483], [6.773, 11.842, 9.783], [11.489, 11.845, 9.778], [5.232, 2.971, 9.766], [9.949, 2.96, 9.774], [8.374, 7.412, 9.765], [3.657, 7.417, 9.774], [8.094, 9.817, 9.064], [12.809, 9.817, 9.064], [6.538, 0.932, 9.064], [1.823, 0.932, 9.064], [9.674, 5.374, 9.064], [4.959, 5.374, 9.064], [9.14, 11.298, 9.064], [4.425, 11.298, 9.064], [7.583, 2.412, 9.064], [2.868, 2.412, 9.064], [10.719, 6.855, 9.064], [6.004, 6.855, 9.064], [10.47, 9.25, 8.363], [5.755, 9.25, 8.363], [8.914, 0.364, 8.363], [4.199, 0.364, 8.363], [2.619, 4.807, 8.363], [7.334, 4.807, 8.363], [5.477, 11.668, 7.606], [10.192, 11.668, 7.606], [3.921, 2.782, 7.606], [8.636, 2.782, 7.606], [7.056, 7.225, 7.606], [11.771, 7.225, 7.606], [6.519, 13.145, 7.607], [11.234, 13.145, 7.607], [4.962, 4.26, 7.607], [9.678, 4.26, 7.607], [8.098, 8.702, 7.607], [3.383, 8.702, 7.607], [7.834, 11.11, 6.86], [12.549, 11.11, 6.86], [6.278, 2.225, 6.86], [1.563, 2.225, 6.86], [9.413, 6.668, 6.86], [4.698, 6.668, 6.86], [9.218, 9.096, 6.289], [4.503, 9.096, 6.289], [7.661, 0.211, 6.289], [2.946, 0.211, 6.289], [10.797, 4.654, 6.289], [6.082, 4.654, 6.289], [10.196, 10.481, 6.289], [5.481, 10.481, 6.289], [8.64, 1.596, 6.289], [3.925, 1.596, 6.289], [2.345, 6.038, 6.289], [7.06, 6.038, 6.289], [5.262, 12.925, 5.5], [9.977, 12.925, 5.5], [3.706, 4.04, 5.5], [8.421, 4.04, 5.5], [6.841, 8.483, 5.5], [11.556, 8.483, 5.5], [10.784, 3.894, 15.154], [16.16, 1.78, 13.59], [15.677, 11.368, 15.118], [11.018, 8.906, 15.113], [14.948, 6.252, 13.628], [10.144, 6.127, 13.595], [15.58, 3.705, 15.126], [11.601, 1.83, 13.612], [20.294, 11.345, 15.143], [15.707, 8.759, 15.153], [17.866, 4.984, 15.096], [13.674, 2.13, 15.135], [8.694, -0.447, 15.098], [17.84, 10.553, 13.683], [13.461, 7.662, 15.121], [13.185, 5.034, 15.173], [8.765, 2.224, 15.17], [13.281, -0.559, 15.193], [13.305, 10.278, 14.617], [18.113, 7.675, 15.113], [14.093, 3.566, 17.195], [9.409, 0.864, 17.24], [18.858, 11.531, 17.237], [14.131, 8.935, 17.183], [9.414, 6.196, 17.16], [14.152, 6.232, 17.205], [9.386, 3.556, 17.238], [14.113, 0.821, 17.239], [14.113, 11.506, 17.113], [18.896, 8.853, 17.231], [11.784, 4.847, 17.278], [16.466, 2.215, 17.134], [11.734, -0.483, 17.193], [11.887, 10.184, 17.148], [16.531, 7.52, 17.186], [16.457, 4.899, 17.214], [11.764, 2.178, 17.024], [7.044, -0.444, 17.105], [16.566, 10.161, 17.175], [11.78, 7.49, 17.121], [12.594, 6.206, 19.273], [17.314, 3.541, 19.273], [12.604, 0.875, 19.273], [12.585, 11.537, 19.273], [17.304, 8.872, 19.273], [12.599, 3.541, 19.273], [7.889, 0.875, 19.273], [17.3, 11.537, 19.273], [12.59, 8.872, 19.273], [17.309, 6.206, 19.273], [14.954, 4.874, 19.273], [10.244, 2.208, 19.273], [14.963, -0.458, 19.273], [14.945, 10.205, 19.273], [10.234, 7.539, 19.273], [10.239, 4.874, 19.273], [14.959, 2.208, 19.273], [10.248, -0.458, 19.273], [19.66, 10.205, 19.273], [14.949, 7.539, 19.273], [11.027, 3.541, 21.418], [15.747, 0.875, 21.418], [15.728, 11.537, 21.418], [11.018, 8.872, 21.418], [15.738, 6.206, 21.418], [11.023, 6.206, 21.418], [15.742, 3.541, 21.418], [11.032, 0.875, 21.418], [20.443, 11.537, 21.418], [15.733, 8.872, 21.418], [18.097, 4.874, 21.418], [13.387, 2.208, 21.418], [8.677, -0.458, 21.418], [18.088, 10.205, 21.418], [13.378, 7.539, 21.418], [13.382, 4.874, 21.418], [8.672, 2.208, 21.418], [13.392, -0.458, 21.418], [13.373, 10.205, 21.418], [18.093, 7.539, 21.418]]}, "work_of_adhesion_is_capped": "The calculated work to part is larger than the metal's own work of cohesion, so the work of adhesion is the latter. The work to part is the interface's, and a margin of under about 0.1 J/m² doesn't settle which would break first.", "notes_on_the_results": {"warnings": ["The first layer has been pulled out of shape. For 4 of its 15 Cu, the nearest atom of the film's other layers is 3.58 to 3.74 Å away, against 2.64 Å as it was laid. Parting the film just behind that layer wasn't calculated.", "The ceramic's top, from which the height is taken, is at its highest B, and 0.29 Å above the bare face's. Of the atoms in its outer 1 Å, 10 of 12 B have risen by 0.12 to 0.29 Å and 1 of 6 Sc has sunk by 0.13 Å. The rest have kept their heights within 0.1 Å.", "In every placing that PET-MAD tried, some atom left its layer, so this interface is not abrupt."]}, "run_times": ["search of a film's placings with PET-MAD (188 atoms): 361 s on 16 vCPUs (Intel Xeon).", "r²SCAN+rVV10 relaxation of a slab, 6 runs (80 to 188 atoms): 80 to 1,633 s each on 16 vCPUs (Intel Xeon)."]}